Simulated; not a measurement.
{"formula": "C16H20BrN", "space_group": "P2_1", "property": "effective masses", "method": {"name": "r²SCAN+rVV10 without spin–orbit coupling or phonons, as the bare bands' conductivity masses, averaged over each edge's carriers at 300 K", "program": "The DFT code and BoltzTraP2 26.3.1"}, "notes": ["A carrier's mass is the harmonic mean over directions.", "The distance to the next band is the least at one k-point, among the states within 0.1 eV of the edge.", "A density-of-states mass gives the effective density of states at 300 K, and can lie under the conductivity mass where a band isn't parabolic.", "Values are capped at 50 mₑ. A heavier mass is only rough, and the interpolation's noise can make it far too light.", "Coordinates of k are in the reciprocal axes of the conventional cell.", "The remaining notes are on the crystal's structure and ground state.", "In a crystal of molecules, the gap in r²SCAN+rVV10 was typically 35 to 45% narrower than by G₀W₀ in our tests."], "structure": {"cell": {"a": 9.37, "b": 6.515, "c": 11.125, "beta": 88.86}, "sites": [["C", "2a", 0.0661, 0, 0.2777], ["C", "2a", 0.0884, 0.5155, 0.7555], ["C", "2a", 0.0912, 0.2199, 0.3172], ["C", "2a", 0.0918, 0.8655, 0.3896], ["C", "2a", 0.1286, 0.7213, 0.739], ["C", "2a", 0.1309, 0.0614, 0.0568], ["C", "2a", 0.1688, 0.7118, 0.1443], ["C", "2a", 0.1671, 0.9419, 0.1698], ["C", "2a", 0.1855, 0.3734, 0.7973], ["C", "2a", 0.2273, 0.275, 0.3746], ["C", "2a", 0.241, 0.9015, 0.4383], ["C", "2a", 0.26, 0.1243, 0.4783], ["C", "2a", 0.2648, 0.7892, 0.7649], ["C", "2a", 0.3217, 0.4446, 0.8239], ["C", "2a", 0.3625, 0.6483, 0.809], ["C", "2a", 0.4079, 0.1682, 0.5259], ["H", "2a", 0.0136, 0.9085, 0.4596], ["H", "2a", 0.0285, 0.0117, 0.0219], ["H", "2a", 0.0611, 0.6505, 0.137], ["H", "2a", 0.0721, 0.7046, 0.3676], ["H", "2a", 0.1252, 0.2271, 0.0729], ["H", "2a", 0.1576, 0.2133, 0.809], ["H", "2a", 0.2219, 0.6253, 0.2145], ["H", "2a", 0.1807, 0.152, 0.5505], ["H", "2a", 0.2128, 0.0338, -0.0123], ["H", "2a", 0.2252, 0.6822, 0.0591], ["H", "2a", 0.2237, 0.4331, 0.4073], ["H", "2a", 0.2571, 0.8009, 0.5156], ["H", "2a", 0.275, 0.9862, 0.1954], ["H", "2a", 0.2953, 0.9479, 0.7516], ["H", "2a", 0.3154, 0.2646, 0.3081], ["H", "2a", 0.3235, 0.8606, 0.3711], ["H", "2a", 0.4134, 0.3226, 0.5638], ["H", "2a", 0.4369, 0.0595, 0.5962], ["H", "2a", 0.469, 0.6968, 0.8324], ["H", "2a", 0.4887, 0.1572, 0.4537], ["N", "2a", 0.0175, 0.8408, 0.6921], ["Br", "2a", 0.4595, 0.2573, 0.8841]], "relaxed_in": "r²SCAN+rVV10", "starting_structure": "a measured one from the Crystallography Open Database"}, "values": {"electron_mass_mₑ": 7.3, "electron_masses_by_direction_mₑ": {"at 9° from a": 3.0, "at 9° from the normal to the ab plane": 22, "along b": 26}, "electron_density_of_states_mass_mₑ": 6.6, "effective_density_of_conduction_states_at_300_K_per_cm3": 4.2e+20, "conduction_bottom_at": "zone-boundary point k = (0, 0, 0.5)", "distance_to_the_next_conduction_band_eV": 0.0, "hole_mass_mₑ": 17, "hole_masses_by_direction_mₑ": {"at 3° from [101]": 7.5, "along b": 32, "at 7° from [10−1]": "over 50"}, "hole_density_of_states_mass_mₑ": 13, "effective_density_of_valence_states_at_300_K_per_cm3": 1.2e+21, "valence_top_at": "zone-boundary point k = (0.5, 0, 0)", "distance_to_the_next_valence_band_eV": 0.0}, "ground_state": {"method": "r²SCAN+rVV10", "program": "dft", "energy_above_hull_meV_per_atom": 151, "magnetic_order": "none"}, "notes_on_the_results": {"notes": ["Holes, whose edge lies at the zone-boundary point k = (0.5, 0, 0): 7.46 mₑ at 3° from [101], 31.7 along b and 75 at 7° from [10−1], with a harmonic mean of 16.8. Their density-of-states mass, with all bands and valleys, is 13.4 mₑ. At the edge's own wavevector, the next band lies 0.11 eV lower. Among the states within 0.1 eV of the edge, that vertical distance falls to zero.", "The remaining notes are on the crystal's structure and ground state.", "Its volume ends 9% smaller than in the measured structure from which it began. The calculation leaves out thermal and zero-point expansion."], "on_the_method": {"known_error": "We have no test on crystals of molecules or on bands as narrow as its electrons' and holes', whose masses depend strongly on the functional, and whose real carriers often hop as small polarons."}}, "run_times": {"this_property": ["r²SCAN+rVV10 single point with band energies, 5 runs (76 atoms, 18 k-points): from 37 s (bands at 30 k-points) to 4.0 min (bands at 320 k-points) on 16 vCPUs, summing to 10 min.", "BoltzTraP2, band interpolation and Boltzmann transport (76 atoms, 5 bands, 319 irreducible k-points): 3 s on 4 vCPUs (AMD EPYC).", "Together these used 2.7 vCPU-hours."]}}